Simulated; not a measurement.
{"formula": "K4ZnPu3O12", "space_group": "Im-3m", "property": "electric field gradients and quadrupole couplings", "method": {"name": "r²SCAN+U (U = 1 eV on Pu)", "program": "dft", "known_error": "In our tests on 74 crystals, none a known magnet or with a U, 83 quadrupole couplings lay typically 10% from the measured ones, but small ones can be far off, and in four salts with nearly degenerate d orbitals Fe's Mössbauer splittings were mostly 1.6 to 3 times too large."}, "notes": ["The gradients are for atoms at rest. Vzz is the tensor's principal value of largest size. A coupling is the size of eQVzz/h, for the isotope's tabulated quadrupole moment Q (Stone, IAEA, INDC(NDS)-0833, 2021). A site's number counts its element's sites in the structure's order.", "Spin–orbit coupling is left out, which can move the gradients at and beside Pu. In our tests it moved some heavy elements' by next to nothing, and Bi's in Bi₂Se₃ by over half.", "The remaining notes are on the crystal's structure and ground state.", "With spin–orbit coupling a gap in r²SCAN+U is usually too narrow, so it needn't be nearer the real one than the gap without.", "r²SCAN+U can choose the wrong magnetic order, or give one to a crystal that really has none."], "caution": "Some of these results are doubtful; see the notes after them.", "values": {"sites": {"K": {"Vzz_1e21_V_per_m2": 0.4, "asymmetry": 0.82, "isotope": "39K", "quadrupole_coupling_size_MHz": 0.577, "highest_NQR_line_MHz": 0.319}, "Zn": {"Vzz_1e21_V_per_m2": -1.45, "asymmetry": 0.09, "isotope": "67Zn", "quadrupole_coupling_size_MHz": 4.26, "highest_NQR_line_MHz": 1.28}, "Pu": {"Vzz_1e21_V_per_m2": null}, "O1": {"Vzz_1e21_V_per_m2": 5.36, "asymmetry": 0.01, "isotope": "17O", "quadrupole_coupling_size_MHz": 3.32, "highest_NQR_line_MHz": 0.996}, "O2": {"Vzz_1e21_V_per_m2": 7.41, "asymmetry": 0.03, "isotope": "17O", "quadrupole_coupling_size_MHz": 4.59, "highest_NQR_line_MHz": 1.38}}}, "structure": {"cell": {"a": 8.37}, "sites": [["K", "8c", 0.25, 0.25, 0.25], ["Zn", "2a", 0, 0, 0], ["Pu", "6b", 0, 0.5, 0.5], ["O", "12d", 0.25, 0, 0.5], ["O", "12e", 0.2658, 0, 0]], "relaxed_in": "r²SCAN+U (U = 1 eV on Pu)", "starting_structure": "a calculated one from the Alexandria database"}, "ground_state": {"method": "r²SCAN+U", "program": "dft", "energy_above_hull_meV_per_atom": 71, "magnetic_order": "antiferromagnetic"}, "notes_on_the_results": {"notes": ["In 10²¹ V/m², Vzz comes out as +42.7 (asymmetry 0.10) at Pu. That isn't given as a value, since the f shell may be partly filled, and this calculation can't be relied on for which of its orbitals are filled.", "The gradients are those of the magnetic state, whose order, uneven filling of the orbitals or slight distortion can give a site a gradient or an asymmetry that the structure's symmetry forbids. Where it makes a site's atoms differ, the largest is given. Vzz runs from +0.21 to +0.40 at K, from +34.4 to +42.7 at Pu, from +4.55 to +5.36 at O1 and from +6.97 to +7.41 at O2. An NQR line leaves out the hyperfine field of that order, which would split it.", "Where the asymmetry is near 1, Vzz's sign and axis say little.", "The remaining notes are on the crystal's structure and ground state.", "The ground state's moments on plutonium are the spins alone, without the orbital moments that spin–orbit coupling brings. The real moments on plutonium, and their order, may be quite different, or they may vanish.", "An order of the f orbitals strains the crystal by up to 0.3% and shifts atoms by up to 0.06 Å, which is averaged out in the structure that is given.", "The electrons with a U may settle in several states, and this is the lowest that a search found in this cell.", "The ground state's band edges weren't searched for again with spin–orbit coupling, so its gap with that may be too wide."]}, "run_times": {"this_property": ["r²SCAN+U single point with electric field gradients (40 atoms, 80 k-points, spin-polarised): 3.2 min on 16 vCPUs (Intel Xeon)."]}}